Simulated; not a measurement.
{"formula": "BaCuS3", "space_group": "P2_1", "property": "surface energy and work function", "of": {"face": "(1 0 0)", "termination": "Cu, with 2 S at 0.74 Å beneath it as cut"}, "method": {"name": "r²SCAN+rVV10 on a slab", "program": "dft", "known_error": "In our r²SCAN tests, work functions were 0.2 eV too low on average and up to 0.7 (37 faces of 16 crystals), and five elements' mean surface energies within 21% of measurement; compounds' are untested."}, "notes": ["The surface stress is rough: in our test on one face of a metal, it went from 0.8 to 1.9 N/m with the mesh and the thickness.", "The cut breaks 8.1 Ba–S (3.18 to 3.28 Å) and 8.1 Cu–S (2.24 to 2.31 Å) bonds per nm², for the two new faces together.", "The slab is bare and stoichiometric. A learned potential (PET-OMat) chose its cut and starting positions, from which r²SCAN+rVV10 relaxed it. A reconstruction may have been missed, and no other thickness was tried."], "caution": "Some of these results are doubtful; see the notes after them.", "structure": {"cell": {"a": 4.926, "b": 6.29, "c": 7.888, "beta": 100.91}, "sites": [["Ba", "2a", 0.2556, 0, 0.2573], ["Cu", "2a", 0.4536, -0.0016, 0.845], ["S", "2a", 0.0984, 0.8928, 0.6399], ["S", "2a", 0.3008, 0.5041, 0.3764], ["S", "2a", 0.2991, 0.3035, 0.9419]], "relaxed_in": "r²SCAN+rVV10", "starting_structure": "a calculated one from the Alexandria database", "slab": {"atoms": 30, "thickness_A": 14.5, "surface_cell": {"a": 6.29, "b": 7.89, "gamma": 90.0}}}, "values": {"surface_energy_J_per_m2": 0.53, "work_function_eV": 3.87, "tensile_surface_stress_averaged_over_directions_N_per_m": 0.3, "outer_atoms_move_out_from_slab_middle_A": {"Cu": -0.93}}, "ground_state": {"method": "r²SCAN+rVV10", "program": "dft", "energy_above_hull_meV_per_atom": 64, "magnetic_order": "none"}, "notes_on_the_results": {"notes": ["Relaxing forms new S–S bonds of 2.10 Å.", "It moves Cu atoms by up to 1.5 Å, so the values are of a face that has rearranged, and may no longer end as it was cut.", "Another cut of this face gives 0.57 J/m²."]}, "run_times": {"this_property": ["The learned potential PET-OMat, first guess at the structure, which DFT may not use (10 atoms): 13 s on 4 vCPUs (AMD EPYC).", "The learned potential PET-OMat, screening and relaxations of candidate slabs, 4 runs (at most 112 atoms): from 37 s (1 face) to 4.7 min (12 faces) on 16 vCPUs, summing to 7.8 min.", "r²SCAN+rVV10 relaxation in a fixed cell, 4 runs (cell with vacuum): from 34 s (20 atoms, 48 k-points, 4 steps) to 2.2 min (30 atoms, 30 k-points, 8 steps) on 16 vCPUs, summing to 4.6 min.", "r²SCAN+rVV10 single point, 4 runs: from 29 s (20 atoms, 99 k-points, cell with vacuum) to 69 s (20 atoms, 77 k-points, cell with vacuum) on 16 vCPUs, summing to 3.2 min.", "r²SCAN+rVV10 single point, 3 runs: from 71 s (10 atoms, 882 k-points) to 3.6 min (30 atoms, 63 k-points, cell with vacuum) on 4 vCPUs, summing to 7.2 min.", "Together these used 4.7 vCPU-hours.", "These runs were for 4 cuts of its faces together."]}}